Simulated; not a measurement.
{"material": "Hf0.5Zr0.5O2 with Sn on 6.25% of the cation sites, as a (001) film at 0% biaxial strain", "wanted": "its permittivity, stiffness and piezoelectric constants", "series": ["Hf0.5Zr0.5O2 with 2 X on cation sites, in a cell of 32 formula units, as a (001) film at 0% strain: the element X changes", "Fluorite oxides with 2 Sn on cation sites, in a cell of 32 formula units, as a (001) film at 0% strain: the host changes", "Hf0.5Zr0.5O2 with 2 Sn on cation sites, in a cell of 32 formula units, as a (001) film: the strain changes"], "method": "Plane-wave PAW DFT in our DFT code, at 0 K, in a neutral periodic cell of 32 formula units, Hf15Zr15Sn2O64, with a smooth cutoff centred at 570 eV (510 in HSE06). Structures were searched with the learned potential PET-MAD, and relaxed on the forces of r²SCAN+rVV10. The cations are in one fixed quasi-random arrangement. The search for the tetragonal phase leans against forms in which Hf and Zr lose their eighth bond, so such a form can lie lower. The film is a bulk cell with no surfaces, whose plane is held at this strain from the same composition's stress-free polar phase (positive is tensile). It can stretch and shear out of that plane. The other phases are clamped to that plane, each in the lowest of the orientations that fit it best. One that wasn't found may last in an orientation that fits less well. Values in r²SCAN, PBEsol and LDA are each relaxed again in that functional, on its own lattice. Gaps are between the last filled and the first empty level on four k-points that include Γ, after a search for lower electronic states, and HSE06's are on the r²SCAN+rVV10 structures. Optical permittivities and Born charges are by perturbation theory, on k-points that our DFT code refines. The ions' harmonic response, the stiffness and the Berry phases are by finite differences on the k-point (¼, ¼, ¼).", "definitions": "Permittivities are relative and at fixed strain, stiffnesses are at fixed field, and piezoelectric constants are the proper ones. All are those of one domain, with no part from moving walls, hopping defects or a change of phase. Axes 1, 2 and 3 are x, y and z, which lie along or near each cell's a, b and c. In the polar phase a is the long axis, and c points along the polarisation as counted from the fluorite structure. The tetragonal phase has a cell like the fluorite's, and its fourfold axis is that of its largest shift, which is usually a. d33f is along the normal of the film, with the plane across it clamped. A mean is a third of the trace. Stiffnesses are the slopes of the stress in the strained state, and C13 is that of σ3. The effective polar frequency is that at which one vibration with all the Born charges' strength would give the ions' part of the permittivity. The shifts are means along axis 3, for a field or a strain along it, and linearity is tested only there. Coordinations are Hoppe's effective ones.", "known_errors": ["Mean errors of r²SCAN+rVV10 against measurements at room temperature, with marks that were set beforehand: monoclinic and polar fluorites' static permittivity, 17% on 4 values (mark 25%); bulk yttria-stabilised zirconia's static permittivity, 21% on 4 values (mark 20%) and 44% on 1 change with doping, which misses; doped tetragonal and cubic films' static permittivity, 41% on 6 values (mark 25%), which misses; yttria-stabilised zirconia's optical permittivity, 9% on 1 value (mark 10%).", "For HfO2 and its alloys alone, the sizes were off by these amounts: static permittivity −31 to +145% (8 values).", "For ZrO2 and its alloys alone, the sizes were off by these amounts: static permittivity −11 to +27% (6 values); optical permittivity +9% (1 value).", "Laboratories differ by up to about half on these permittivities. Stiffnesses, piezoelectric constants, strained films and uncompensated vacancies weren't checked against measurements.", "Against denser k-meshes, in one or two doped cells, the semilocal permittivities, stiffnesses and e33 moved by 0.2% at most, and the shears' e by under 2%, but the one k-point splits tetragonal HfO2's two equal principal values by up to 6%.", "In 16 polar cells VASP, along our DFT code's patterns of shifts, differed on average by 2.9% in the ions' part of ε33, 3.7% in e33 and 0.6% in C33.", "In 3 doped hafnias, the standard deviation between two or three quasi-random arrangements was 0 to 2% in the monoclinic phase's mean static permittivity, 1 to 5% in the polar one's, 18 to 39% in the tetragonal one's and 7 to 43% in e33.", "In 5 doped zirconias, the standard deviation between two or three quasi-random arrangements was 0 to 1% in the monoclinic phase's mean static permittivity, 1 to 10% in the polar one's, 2 to 7% in the tetragonal one's and 3 to 32% in e33."], "phases": {"polar orthorhombic (Pca2₁)": {"mean_static_permittivity": {"r²SCAN+rVV10": 22.8, "r²SCAN": 23.7, "PBEsol": 24.1, "LDA": 22.5}, "static_permittivity_normal_to_the_film": {"r²SCAN+rVV10": 24.4, "r²SCAN": 25.7, "PBEsol": 25.2, "LDA": 23.4}, "static_permittivity_11_22_33": {"r²SCAN+rVV10": [19.6, 24.3, 24.4], "r²SCAN": [20.0, 25.5, 25.7], "PBEsol": [20.9, 26.2, 25.2], "LDA": [19.8, 24.5, 23.4]}, "mean_optical_permittivity": {"r²SCAN+rVV10": 4.88, "r²SCAN": 4.85, "PBEsol": 5.32, "LDA": 5.32}, "e33_C_per_m2": {"r²SCAN+rVV10": -1.8, "r²SCAN": -1.82, "PBEsol": -1.69, "LDA": -1.77}, "e31_C_per_m2": {"r²SCAN+rVV10": -2.19, "r²SCAN": -2.73, "PBEsol": -2.05, "LDA": -1.58}, "e32_C_per_m2": {"r²SCAN+rVV10": -1.81, "r²SCAN": -1.94, "PBEsol": -1.72, "LDA": -1.6}, "e15_C_per_m2": {"r²SCAN+rVV10": -0.34, "r²SCAN": -0.43, "PBEsol": -0.32, "LDA": -0.23}, "e24_C_per_m2": {"r²SCAN+rVV10": 0.58, "r²SCAN": 0.56, "PBEsol": 0.63, "LDA": 0.66}, "d33f_pm_per_V": {"r²SCAN+rVV10": -4.72, "r²SCAN": -4.79, "PBEsol": -4.59, "LDA": -4.63}, "C11_C22_C33_GPa": {"r²SCAN+rVV10": [356, 397, 383], "r²SCAN": [312, 391, 381], "PBEsol": [346, 381, 369], "LDA": [395, 401, 383]}, "C23_C13_C12_GPa": {"r²SCAN+rVV10": [125, 96, 138], "r²SCAN": [120, 77, 118], "PBEsol": [123, 99, 137], "LDA": [133, 120, 161]}, "C44_C55_C66_GPa": {"r²SCAN+rVV10": [93, 87, 131], "r²SCAN": [90, 79, 124], "PBEsol": [86, 82, 124], "LDA": [91, 92, 134]}, "gap_eV": {"r²SCAN+rVV10": 4.31, "r²SCAN": 4.3, "PBEsol": 3.64, "LDA": 3.7, "HSE06": 5.42}, "lattice_constants_A": {"r²SCAN+rVV10": [5.255, 5.036, 5.065], "r²SCAN": [5.275, 5.047, 5.081], "PBEsol": [5.248, 5.033, 5.059], "LDA": [5.201, 4.996, 5.016]}, "what_explains_them_in_r²SCAN+rVV10": {"angles_deg": [90.2, 90.0, 90.0], "volume_per_cation_site_A3": 33.51, "density_g_per_cm3": 8.218, "by_element": {"Sn": {"coordination": 6.5, "bond_A": 2.115, "bader_charge_e": 2.6, "mean_born_charge_e": 4.58, "shift_against_O_pm_per_MV_per_cm": 0.89, "shift_against_O_pm_per_percent_of_strain": -1.81}, "Hf": {"coordination": 6.8, "bond_A": 2.132, "bader_charge_e": 2.73, "mean_born_charge_e": 5.23, "shift_against_O_pm_per_MV_per_cm": 0.76, "shift_against_O_pm_per_percent_of_strain": -1.16}, "Zr": {"coordination": 6.8, "bond_A": 2.145, "bader_charge_e": 2.69, "mean_born_charge_e": 5.32, "shift_against_O_pm_per_MV_per_cm": 0.81, "shift_against_O_pm_per_percent_of_strain": -1.24}, "O": {"coordination": 3.4, "bond_A": 2.136, "bader_charge_e": -1.35, "mean_born_charge_e": -2.62}}, "mean_stress_in_the_plane_GPa": 0.0, "anions'_mean_polar_shift_A": 0.281, "effective_polar_frequency_per_cm": 307, "ions'_part_of_the_permittivity_33": {"linear": 19.6, "between fields of ±1 MV/cm": 19.6}, "with_the_ions_clamped": {"e33_C_per_m2": 0.62, "C33_GPa": 438}, "ions'_part_of_e33_C_per_m2": {"linear": -2.42, "between strains of ±0.5%": -2.43}}}, "tetragonal (P4₂/nmc)": {"orientation": "It has its fourfold axis in the film's plane.", "mean_static_permittivity": {"r²SCAN+rVV10": 63.7, "r²SCAN": 63.0, "PBEsol": 70.8, "LDA": 57.4}, "static_permittivity_normal_to_the_film": {"r²SCAN+rVV10": 87.7, "r²SCAN": 86.8, "PBEsol": 99.0, "LDA": 80.8}, "static_permittivity's_principal_values": {"r²SCAN+rVV10": [17.3, 80.2, 93.6], "r²SCAN": [17.6, 79.4, 92.1], "PBEsol": [18.5, 91.4, 102.3], "LDA": [18.8, 62.1, 91.3]}, "mean_optical_permittivity": {"r²SCAN+rVV10": 4.87, "r²SCAN": 4.83, "PBEsol": 5.32, "LDA": 5.34}, "gap_eV": {"r²SCAN+rVV10": 4.7, "r²SCAN": 4.7, "PBEsol": 4.04, "LDA": 3.96, "HSE06": 5.81}, "lattice_constants_A": {"r²SCAN+rVV10": [5.255, 5.036, 5.073], "r²SCAN": [5.275, 5.047, 5.09], "PBEsol": [5.248, 5.033, 5.066], "LDA": [5.201, 4.996, 5.018]}, "share_of_Hf_and_Zr_with_eight_bonds_of_those_that_vacancies_allow": {"r²SCAN+rVV10": 0.97, "r²SCAN": 0.9, "PBEsol": 1.0, "LDA": 1.0}, "what_explains_them_in_r²SCAN+rVV10": {"angles_deg": [90.1, 89.4, 90.0], "volume_per_cation_site_A3": 33.56, "density_g_per_cm3": 8.206, "by_element": {"Sn": {"coordination": 5.6, "bond_A": 2.058, "bader_charge_e": 2.59, "mean_born_charge_e": 4.39, "shift_against_O_pm_per_MV_per_cm": 1.83}, "Hf": {"coordination": 6.2, "bond_A": 2.122, "bader_charge_e": 2.73, "mean_born_charge_e": 5.28, "shift_against_O_pm_per_MV_per_cm": 3.6}, "Zr": {"coordination": 6.4, "bond_A": 2.144, "bader_charge_e": 2.7, "mean_born_charge_e": 5.37, "shift_against_O_pm_per_MV_per_cm": 3.34}, "O": {"coordination": 3.1, "bond_A": 2.129, "bader_charge_e": -1.35, "mean_born_charge_e": -2.63}}, "mean_stress_in_the_plane_GPa": -0.2, "anions'_mean_tetragonal_shift_along_a_b_c_A": [0.3, 0.01, 0.01], "effective_polar_frequency_per_cm": 170, "ions'_part_of_the_permittivity_33": {"linear": 82.7, "between fields of ±1 MV/cm": 80.1}}}, "monoclinic (P2₁/c)": {"orientation": "It has its long axis (when stress-free) along the film's normal and its twofold axis in the film's plane.", "mean_static_permittivity": {"r²SCAN+rVV10": 18.4, "r²SCAN": 18.8, "PBEsol": 19.3, "LDA": 18.3}, "static_permittivity_normal_to_the_film": {"r²SCAN+rVV10": 15.4, "r²SCAN": 15.8, "PBEsol": 16.1, "LDA": 15.2}, "static_permittivity's_principal_values": {"r²SCAN+rVV10": [15.1, 19.6, 20.4], "r²SCAN": [15.4, 20.3, 20.7], "PBEsol": [15.8, 20.6, 21.5], "LDA": [15.0, 19.4, 20.5]}, "mean_optical_permittivity": {"r²SCAN+rVV10": 4.75, "r²SCAN": 4.72, "PBEsol": 5.15, "LDA": 5.16}, "gap_eV": {"r²SCAN+rVV10": 4.21, "r²SCAN": 4.16, "PBEsol": 3.54, "LDA": 3.6, "HSE06": 5.28}, "lattice_constants_A": {"r²SCAN+rVV10": [5.255, 5.036, 5.257], "r²SCAN": [5.275, 5.047, 5.287], "PBEsol": [5.248, 5.033, 5.27], "LDA": [5.201, 4.996, 5.219]}, "what_explains_them_in_r²SCAN+rVV10": {"angles_deg": [98.5, 90.0, 90.0], "volume_per_cation_site_A3": 34.41, "density_g_per_cm3": 8.004, "by_element": {"Sn": {"coordination": 6.6, "bond_A": 2.117, "bader_charge_e": 2.61, "mean_born_charge_e": 4.57, "shift_against_O_pm_per_MV_per_cm": 0.52}, "Hf": {"coordination": 6.7, "bond_A": 2.128, "bader_charge_e": 2.72, "mean_born_charge_e": 5.17, "shift_against_O_pm_per_MV_per_cm": 0.42}, "Zr": {"coordination": 6.7, "bond_A": 2.14, "bader_charge_e": 2.68, "mean_born_charge_e": 5.24, "shift_against_O_pm_per_MV_per_cm": 0.44}, "O": {"coordination": 3.4, "bond_A": 2.133, "bader_charge_e": -1.35, "mean_born_charge_e": -2.58}}, "mean_stress_in_the_plane_GPa": -0.3, "effective_polar_frequency_per_cm": 348, "ions'_part_of_the_permittivity_33": {"linear": 10.9, "between fields of ±1 MV/cm": 10.9}}}}, "r²SCAN+rVV10_structure_of_the_polar_phase": {"cell_A": [[10.51, 0.0, 0.0], [0.0, 10.073, 0.0], [-0.004, -0.029, 10.129]], "fractional_positions": {"Sn": "0.9805 0.9937 0.9949; 0.7690 0.4937 0.7440", "Hf": "0.9838 0.9907 0.5011; 0.0176 0.7601 0.2506; 0.9858 0.4918 0.4980; 0.0162 0.2599 0.7489; 0.7334 0.7593 0.4992; 0.7344 0.2590 0.5009; 0.5151 0.7563 0.7487; 0.5163 0.7579 0.2500; 0.4837 0.4902 0.0007; 0.4835 0.4923 0.5006; 0.5152 0.2599 0.7516; 0.2665 0.9899 0.2502; 0.2346 0.7587 0.0021; 0.2342 0.7595 0.5008; 0.2343 0.2564 0.9993", "Zr": "0.0147 0.7588 0.7501; 0.9844 0.4908 0.0013; 0.0159 0.2558 0.2502; 0.7635 0.9922 0.7492; 0.7669 0.9910 0.2505; 0.7345 0.7559 0.9999; 0.7663 0.4916 0.2524; 0.7338 0.2605 0.0002; 0.4852 0.9904 0.0004; 0.4844 0.9916 0.5011; 0.5155 0.2586 0.2515; 0.2655 0.9916 0.7522; 0.2654 0.4924 0.7508; 0.2655 0.4917 0.2498; 0.2346 0.2578 0.5001", "O": "0.8659 0.8580 0.8747; 0.8825 0.8549 0.6235; 0.8674 0.8534 0.3745; 0.8883 0.8568 0.1237; 0.9326 0.5900 0.8186; 0.8173 0.5904 0.5652; 0.9363 0.5894 0.3190; 0.8166 0.5894 0.0708; 0.8639 0.3574 0.8723; 0.8837 0.3566 0.6240; 0.8670 0.3544 0.3758; 0.8840 0.3549 0.1245; 0.9336 0.0921 0.8168; 0.8158 0.0894 0.5674; 0.9355 0.0876 0.3213; 0.8169 0.0894 0.0686; 0.6149 0.8901 0.8735; 0.6327 0.8936 0.6242; 0.6165 0.8936 0.3747; 0.6352 0.8918 0.1250; 0.6834 0.6577 0.8168; 0.5668 0.6603 0.5686; 0.6844 0.6613 0.3194; 0.5659 0.6584 0.0707; 0.6122 0.3919 0.8778; 0.6354 0.3962 0.6293; 0.6167 0.3943 0.3789; 0.6331 0.3953 0.1269; 0.6818 0.1596 0.8191; 0.5665 0.1630 0.5697; 0.6857 0.1609 0.3206; 0.5678 0.1586 0.0712; 0.3652 0.8537 0.8752; 0.3831 0.8539 0.6252; 0.3663 0.8544 0.3749; 0.3853 0.8544 0.1255; 0.4338 0.5894 0.8203; 0.3171 0.5906 0.5690; 0.4354 0.5894 0.3200; 0.3162 0.5892 0.0688; 0.3650 0.3547 0.8750; 0.3853 0.3564 0.6252; 0.3666 0.3566 0.3754; 0.3841 0.3543 0.1239; 0.4340 0.0899 0.8194; 0.3161 0.0889 0.5697; 0.4345 0.0887 0.3193; 0.3164 0.0887 0.0696; 0.1144 0.8960 0.8804; 0.1329 0.8945 0.6266; 0.1169 0.8951 0.3774; 0.1382 0.8901 0.1291; 0.1828 0.6620 0.8210; 0.0678 0.6597 0.5688; 0.1847 0.6611 0.3208; 0.0674 0.6586 0.0713; 0.1155 0.3935 0.8746; 0.1329 0.3949 0.6240; 0.1162 0.3940 0.3743; 0.1347 0.3899 0.1240; 0.1837 0.1618 0.8181; 0.0652 0.1601 0.5696; 0.1850 0.1590 0.3190; 0.0673 0.1566 0.0674"}}, "run_times": ["one phase's search with PET-MAD, and its r²SCAN+rVV10 relaxations in our DFT code, 6 runs (96 atoms): 169 to 606 s each on 8 vCPUs (AMD EPYC).", "one phase's r²SCAN+rVV10 relaxations in our DFT code as a clamped film, with starts and steps from PET-MAD, 3 runs (96 atoms): 251 to 601 s each on 8 vCPUs (AMD EPYC, Intel Xeon).", "r²SCAN+rVV10 relaxations and responses to fields and strains, for 3 phases, in our DFT code (96 atoms): 3,672 s on 16 vCPUs (AMD EPYC).", "the phases relaxed again in r²SCAN, in our DFT code, with steps from PET-MAD (96 atoms): 487 s on 8 vCPUs (Intel Xeon).", "r²SCAN relaxations and responses to fields and strains, for 3 phases, in our DFT code (96 atoms): 7,613 s on 16 vCPUs (Intel Xeon).", "the phases relaxed again in PBEsol, in our DFT code, with steps from PET-MAD (96 atoms): 297 s on 8 vCPUs (Intel Xeon).", "PBEsol relaxations and responses to fields and strains, for 3 phases, in our DFT code (96 atoms): 3,440 s on 16 vCPUs (Intel Xeon).", "the phases relaxed again in LDA, in our DFT code, with steps from PET-MAD (96 atoms): 318 s on 8 vCPUs (Intel Xeon).", "LDA relaxations and responses to fields and strains, for 3 phases, in our DFT code (96 atoms): 1,579 s on 16 vCPUs (Intel Xeon).", "HSE06 single points in our DFT code, with a search for lower electronic states (96 atoms): 29 s on one H100."]}